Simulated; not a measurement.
{"formula": "TiMo3", "space_group": "Immm", "property": "optical response and colour of a metal", "method": {"name": "r²SCAN", "program": "dft", "known_error": "In our tests on 21 metals, its reflectance near 633 nm missed the measured one by 4 percentage points in the median, but by 19 to 28 in copper, TiN and AuAl₂, and in an earlier test by 38 in VN."}, "notes": ["The spectrum is that of independent particles, without local fields or spin–orbit coupling. The free electrons' damping isn't calculated, but taken as 0.1 eV. The transitions between bands are smeared by 0.1 eV, and their lifetimes, which would smooth peaks and dips, are left out.", "A reflectance is a flat surface's at normal incidence, and the colour is that of its mirror reflection in daylight. They and ε are means over polarisations. The film is free-standing and has that mean ε, and the sunlight is AM1.5G. The sphere is far smaller than the wavelength, and a value for a range is a mean over photon energy.", "The lowest plasmon is taken as the first energy at which ε₁ rises through zero with an ε₂ under 2, or under 5 if that zero is sharp. The strongest peak of energy loss can lie far higher. Over 8 eV ε₁ often grazes zero, so the plasmon can be many eV wide, and another zero could have counted. Its energy hasn't been tested against measurement."], "structure": {"cell": {"a": 3.159, "b": 4.413, "c": 8.959}, "sites": [["Ti", "2a", 0, 0, 0], ["Mo", "2c", 0.5, 0.5, 0], ["Mo", "4j", 0.5, 0, 0.2569]], "relaxed_in": "r²SCAN", "starting_structure": "a calculated one from the Materials Project"}, "values": {"unscreened_plasma_energy_of_free_electrons_eV": 6.17, "least_unscreened_plasma_energy_over_polarisations_eV": 5.46, "polarisation_of_plasmon_and_onset": "along a", "lowest_plasmon_eV": 11.15, "interband_onset_eV": null, "reflectance_percent": {"450 nm": 60, "550 nm": 61, "633 nm": 63, "650 nm": 63}, "permittivity_at_633_nm": {"ε1": -3.6, "ε2": 32}, "interband_ε2": {"0.5 eV": 79, "0.75 eV": 59, "1 eV": 56, "1.25 eV": 48, "1.5 eV": 40, "2 eV": 31, "3 eV": 21, "5 eV": 17}, "plasmonic_quality_−ε1/ε2_at_633_nm": 0.11, "colour_CIELAB": {"L*": 83, "a*": 1, "b*": 2, "C*": 2}, "sunlight_absorbed_by_an_opaque_piece_percent": 33, "daylight_through_a_10_nm_film_percent": 14, "width_of_hyperbolic_range_eV": 0.0, "absorption_of_a_small_sphere_in_water_um2_per_um3": {"400 to 700 nm": 10, "700 to 1350 nm": 3.2}, "mean_interband_ε2_from_800_to_2500_nm": 55}, "ground_state": {"method": "r²SCAN", "program": "dft", "energy_above_hull_meV_per_atom": 7, "magnetic_order": "none"}, "notes_on_the_results": {"notes": ["The free electrons' plasma energy is 6.17 eV (6.7 along a, 6.3 along b and 5.5 along c). The plasmon is given for light polarised along a, where the crystal conducts best. That polarisation's ε₁ first rises through zero at 3.30 eV, but with an ε₂ of 19 that is too damped to count as a plasmon. The lowest zero that is sharp, or has little loss, is the plasmon at 11.15 eV.", "Up to 8 eV, the mean ε₂ of the transitions between bands has local peaks of 25 at 3.8 eV and 4.8 at 7.8 eV. For light polarised along a, the ε₂ of the transitions between bands is already over 1 at 0.3 eV, the lowest energy that is looked at, so no onset is given. A clear window, in which it stays under 1 just above the plasmon, is looked for only where the plasmon lies under 5 eV.", "At 633 nm, depending on the polarisation, it reflects 64% along a, 61% along b and 63% along c, a contrast of 4 points by the unrounded values.", "The absorption of a small sphere of it in water has no strong, clear peak between 0.5 and 5 eV, but rises to 26 μm² per μm³ by 5 eV. The sphere's plasmon needs ε₁ near −3.5 and a small ε₂.", "From 2.32 eV to 2.65 eV, ε₁ is negative for one polarisation and positive for another, and that is the widest of several such stretches. But to count as hyperbolic it has to be larger in size than ε₂ in both, and no such range is 0.05 eV wide. Within that stretch it comes nearest at 2.52 eV, where ε is −6.0 + 26i along a, 1.5 + 26i along b and −6.1 + 28i along c."]}, "run_times": {"this_property": ["r²SCAN single point with independent-particle optics (4 atoms, 960 k-points, 40 empty bands): 7.0 min on 4 vCPUs (AMD EPYC)."]}}